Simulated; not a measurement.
{"formula": "Y6IrIn2", "space_group": "Amm2", "property": "Mössbauer parameters", "of": {"nucleus": "193Ir"}, "method": {"name": "r²SCAN", "program": "dft", "known_error": "These runs use the DFT code's usual PAW data, as the ground state did."}, "notes": ["The hyperfine field rests on the calculated magnetic order, leaves out its orbital and dipolar parts, which can be as large, and isn't given as a value. It has hardly been tested at this nucleus, and may be several times off.", "Spin–orbit coupling is left out, which can move the gradients at and beside Ir and In. In our tests it moved some heavy elements' by next to nothing, and Bi's in Bi₂Se₃ by over half.", "The gradients are those of the magnetic state, whose order, uneven filling of the orbitals or slight distortion can give a site a gradient or an asymmetry that the structure's symmetry forbids.", "The remaining notes are on the crystal's structure and ground state.", "r²SCAN can give a metal moments that are too large, or that the real one lacks, and can choose the wrong order."], "values": {"sites": {"Ir": {"isomer_shift_mm_per_s": 2.31, "quadrupole_splitting_mm_per_s": 5.24, "Vzz_1e21_V_per_m2": 33.7, "asymmetry": 0.24, "Vzz_axis": "along a", "contact_hyperfine_field_T": null}}}, "structure": {"cell": {"a": 3.886, "b": 15.171, "c": 8.57}, "sites": [["Y", "2a", 0, 0, 0], ["Y", "2b", 0.5, 0, 0.3749], ["Y", "4d", 0, 0.1999, 0.4085], ["Y", "4e", 0.5, 0.1227, 0.7274], ["Ir", "2a", 0, 0, 0.6278], ["In", "4e", 0.5, 0.165, 0.108]], "relaxed_in": "r²SCAN", "starting_structure": "a calculated one from the Alexandria database"}, "ground_state": {"method": "r²SCAN", "program": "dft", "energy_above_hull_meV_per_atom": 44, "magnetic_order": "ferromagnetic"}, "notes_on_the_results": {"notes": ["The parameters are for atoms at rest. Velocities are for the γ ray of 73 keV. The splitting has the sign of eQVzz, for the ground level's tabulated quadrupole moment Q of +751 mb (Stone, IAEA, INDC(NDS)-0833, 2021).", "At Ir the calculation gives a contact hyperfine field of +39.5 T, counted as positive along the crystal's net spin moment.", "By Löwdin's projections in the DFT code, Ir's d orbitals hold 8.11 electrons, and dxy + dx²−y² − (dxz + dyz)/2 − dz² is −0.03, with z along the axis of Vzz. These counts move charge from anions to cations, so they compare only between sites with like neighbours, and to about 0.03 electron. A positive imbalance makes Vzz more positive, but uneven p orbitals, which aren't counted, often outweigh it.", "The isomer shift is against Ir metal, from the density at the nucleus by a straight line that is fitted to the measured shifts of 7 sites. So few sites make the known error itself unsure, and five of them are complex ions, which we calculated in salts of our own choice."]}, "run_times": {"this_property": ["r²SCAN single point with electric field gradients (9 atoms, 1,560 k-points, spin-polarised): 3.9 min on 16 vCPUs (Intel Xeon).", "r²SCAN single point with electric field gradients on a coarser k-mesh as a check (9 atoms, 720 k-points, spin-polarised): 2.9 min on 16 vCPUs (Intel Xeon).", "r²SCAN single point, 2 runs (9 atoms, 336 k-points, spin-polarised): 64 s to 4.9 min each on 16 vCPUs.", "Together these used 3.4 vCPU-hours."]}}